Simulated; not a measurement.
{"formula": "NiIrGe2", "space_group": "Pmn2_1", "property": "Bader charges", "method": {"name": "r²SCAN, with Bader's analysis of the density", "program": "our DFT code", "known_error": "In our tests on over 100 crystals, our DFT code's and VASP's mean charges of an element differed by 0.01 e in the median, and by about 0.3 e at most, in perchlorates, where our DFT code's match a calculation with all the electrons."}, "notes": ["Sites are numbered by element in the order of the structure's list, and are given only where an element's atoms differ by 0.05 e or more.", "A Bader charge is not an oxidation state: in a salt it's usually smaller, and in an alloy it also counts how the atoms share the space.", "Our own script averages the atoms' charges, and gives any maximum of the density on a bond between two like atoms of a non-metal or metalloid to those atoms.", "Electrons between the atoms, as in an electride, count as an atom's unless the density has a maximum there.", "The values leave out spin–orbit coupling."], "structure": {"cell": {"a": 3.586, "b": 5.337, "c": 6.101}, "sites": [["Ni", "2a", 0, 0.2493, 0], ["Ir", "2a", 0, 0.7464, 0.0992], ["Ge", "2a", 0, 0.0535, 0.3877], ["Ge", "2a", 0, 0.5618, 0.7156]], "relaxed_in": "r²SCAN", "starting_structure": "a calculated one from the Open Quantum Materials Database"}, "values": {"mean_charges_e": {"Ni": -0.03, "Ir": -0.79, "Ge": 0.41}, "charges_of_unlike_sites_e": {"Ge1": 0.45, "Ge2": 0.37}, "mean_basin_volumes_Å3": {"Ni": 11.9, "Ir": 18.9, "Ge": 13.8}}, "ground_state": {"method": "r²SCAN", "program": "our DFT code", "energy_above_hull_meV_per_atom": 0, "magnetic_order": "none"}, "run_times": {"this_property": ["Our DFT code, r²SCAN single point with Bader charges (8 atoms, 756 k-points): 60 s on 4 vCPUs (AMD EPYC)."]}}